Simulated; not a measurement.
{"material": "amorphous SiO₂/largely crystalline HfO₂ with an oxide layer of 75% Ti and 25% Tb", "family": "dipole layers between amorphous silica and largely crystalline hafnia", "design": {"dopant": "Tb", "codopant": "Ti", "share": 75}, "added_cations_1e14_per_cm2": {"Tb": 1.81, "Ti": 5.44}, "method": "Learned potentials made this structure. NEP89 quenched the two films, and PET-MAD relaxed them, and then, with every mass set to 25 u, melted the middle of the stack at 5000 K, held it at 3200 K for 4.5 ps, cooled it to 1400 K in 9 ps and then to 100 K, and relaxed it. r²SCAN in our DFT code at 500 eV (PAW, Γ point, dipole correction) then relaxed it for up to 12 steps, towards 0.12 eV/Å. Atoms tagged 0 stayed where the potentials put them, and those tagged 2 moved as one body. The undoped stacks' and crystalline oxides' values were calculated beforehand in our DFT code, with the same PAW files. A threshold shift is the vacuum step of a blank, which is the same stack with a layer of HfO₂, less this stack's. The learned potential is poor for open 4f shells, so it melted Y in place of Tb, and only the DFT relaxation tells the two apart. There Tb is trivalent, with its 4f electrons held in the core, so their levels are left out of the gap.", "check_against_measurements": "This method missed its check: for six elements, differences between mean shifts were 0.32 V off, where 0.25 was allowed and predicting no change gives 0.44. That supports a large change's direction, and not its size. The other quantities are unchecked. No measured shift was compared for Tb. Measured with Ti alone, in other stacks: about +0.25 V for 1 nm of its oxide (Maeng et al., Applied Physics Letters 96, 082905, 2010).", "limits": "There is no silicon channel, gate metal or fixed charge, and the layer was put at the interface by hand. The potentials have no explicit long-range electrostatics. PET-MAD's energies favour large dipoles more than r²SCAN's do, so it probably exaggerates differences between layers. The slab's free faces can set its gap. The melt's height is fixed by an assumed volume for each oxide, which the added thickness mostly repeats.", "note": "This is one small glass. Its step scatters from glass to glass by 0.6 to 1.2 V, depending on the layer, so only the mean of many is a prediction. A state's shares are as our DFT code divides it among the atoms, and another division would give other shares.", "caution": "Some of these results are doubtful; see the notes after them.", "zero_of_the_shifts": "The blank only adds HfO₂ to HfO₂, which should shift nothing, yet its vacuum step lies 0.26 ± 0.05 V from that of the stack with no layer, for an unknown cause. So the zero of these shifts is unsure by about that much, and those from the blank were mostly more negative than the measured ones. This layer's mean shift is negative from the blank and positive from the stack with no layer, so the calculation doesn't show which way it moves a threshold.", "threshold_shift_of_all_cells_V": {"mean": -0.127, "standard_error": 0.06, "cells": 128, "mean_from_the_stack_with_no_layer": 0.138}, "r2SCAN": {"vacuum_step_hafnia_less_silica_eV": -2.248, "slab_gap_eV": 2.664, "highest_filled_state_shares": {"O": 0.95, "Si": 0.03, "Hf": 0.0, "Ti": 0.0, "Tb": 0.01}, "lowest_empty_state_shares": {"O": 0.2, "Si": 0.0, "Hf": 0.04, "Ti": 0.76, "Tb": 0.0}, "threshold_shift_V": 0.952, "largest_force_left_eV_per_angstrom": 0.087, "dopants": {"Tb": {"effective_coordination_number": 5.22, "oxygen_bond_angstrom": 2.275, "share_of_its_oxygens_on_Si": 0.5, "share_of_its_oxygens_on_Hf": 0.33}, "Ti": {"effective_coordination_number": 4.14, "oxygen_bond_angstrom": 1.858, "share_of_its_oxygens_on_Si": 0.29, "share_of_its_oxygens_on_Hf": 0.54}}, "Si_O_Si_bridges": 41, "oxygens_on_one_Si": 14, "O_O_bonds": 0}, "structure_from_the_learned_potentials": {"cell_angstrom": [10.5, 10.5, 29.0], "elements": "O O Si O O O O Si O O O Si O O O Si O Si Si O O O O O O O Si O Si Si O O O Si O O Si O Si O Si O O O O Si O O Si O Si O O O O Si O O Si O O Si Si O O Si Si O Si Si O O O O Hf O O O O O O O O O Hf Hf O Hf Hf O O Hf O Hf O O O Hf O Hf Hf O O O O O O Hf Hf O O O Hf Hf O O Hf O Hf O O Hf O O O Hf O O O O Hf Hf O Hf O O O Hf O O O O Hf Hf O O O O Ti Ti O O Tb O O O Tb Ti O O Ti O O O Ti Ti O", "tags": "10001001100001100100101100100110101011111001100111110011100001001111001122121112221222121112211211212121222122111212121122221221111222112111212111111111111111111111111", "positions_angstrom": [[6.373, 9.065, 9.944], [10.329, 9.98, 5.492], [3.38, 1.358, 6.196], [6.757, 5.049, 8.389], [0.684, 9.391, 10.083], [6.169, 8.656, 5.692], [4.841, 9.188, 7.875], [2.192, 8.095, 14.09], [7.253, 4.006, 13.574], [3.032, 5.545, 5.267], [8.821, 7.913, 5.568], [7.364, 7.682, 6.236], [7.902, 3.769, 6.42], [8.552, 7.578, 10.122], [10.053, 2.249, 13.691], [0.332, 0.782, 6.311], [10.494, 8.426, 7.601], [4.091, 2.129, 9.223], [10.331, 9.633, 8.69], [9.469, 2.91, 8.416], [9.127, 4.988, 10.28], [4.723, 3.605, 9.017], [5.033, 6.146, 10.089], [2.955, 2.374, 10.352], [10.488, 4.592, 6.712], [1.016, 7.548, 5.302], [9.999, 3.735, 9.719], [3.54, 8.05, 5.93], [9.413, 3.357, 6.856], [6.568, 4.842, 12.396], [5.584, 9.564, 12.706], [0.295, 0.471, 7.914], [9.954, 2.617, 10.894], [10.304, 8.426, 5.97], [5.039, 0.84, 9.673], [1.853, 0.997, 5.875], [0.876, 9.855, 11.657], [7.502, 6.17, 12.012], [2.686, 1.987, 11.898], [1.809, 3.161, 12.667], [10.09, 6.456, 13.587], [9.912, 2.078, 5.988], [6.963, 6.157, 5.932], [6.377, 4.07, 10.97], [0.863, 4.497, 9.188], [3.625, 4.202, 6.033], [1.872, 6.428, 7.433], [4.11, 1.688, 12.637], [7.734, 8.6, 9.208], [3.842, 9.021, 10.376], [5.689, 4.775, 9.626], [9.876, 10.331, 12.09], [3.558, 1.579, 7.802], [3.666, 2.724, 5.344], [1.385, 3.763, 15.189], [4.911, 9.699, 9.425], [3.631, 2.081, 16.894], [4.324, 0.111, 5.728], [2.386, 6.914, 5.949], [5.187, 4.408, 6.401], [7.48, 7.823, 7.835], [8.506, 8.389, 15.494], [4.714, 9.126, 6.273], [2.556, 3.998, 7.257], [10.035, 6.837, 12.037], [8.808, 6.342, 11.068], [0.648, 3.445, 13.787], [0.973, 6.889, 14.388], [6.7, 4.818, 6.778], [1.29, 4.928, 7.669], [7.15, 8.023, 16.285], [8.745, 9.846, 9.003], [6.371, 5.67, 23.668], [1.121, 8.424, 21.908], [2.797, 3.132, 18.41], [1.113, 5.696, 21.716], [8.879, 2.521, 16.33], [6.022, 1.65, 19.622], [6.336, 2.968, 16.516], [4.625, 8.426, 21.896], [4.623, 0.45, 21.711], [6.371, 0.42, 23.664], [5.945, 5.812, 15.524], [2.868, 5.671, 23.662], [9.874, 9.544, 22.205], [8.119, 1.706, 23.301], [4.635, 4.186, 18.332], [8.12, 6.955, 23.298], [1.278, 0.411, 19.584], [2.872, 9.719, 20.164], [5.207, 5.602, 12.888], [4.621, 1.708, 23.295], [4.62, 3.174, 21.906], [4.547, 0.239, 19.584], [7.968, 4.703, 18.167], [9.871, 8.108, 23.733], [6.781, 6.945, 19.415], [7.967, 0.327, 19.497], [6.369, 8.111, 23.72], [4.641, 5.856, 19.504], [4.621, 6.96, 23.29], [1.076, 6.999, 17.717], [6.369, 2.861, 23.729], [2.793, 4.498, 20.068], [1.117, 3.171, 21.905], [9.868, 5.666, 23.668], [8.127, 8.42, 21.908], [1.15, 5.871, 19.55], [9.866, 4.29, 22.198], [9.867, 2.859, 23.726], [9.772, 6.982, 19.511], [9.771, 5.034, 16.53], [9.802, 3.438, 17.972], [2.867, 4.292, 22.198], [0.819, 2.065, 18.465], [2.874, 8.11, 23.719], [2.962, 8.012, 17.427], [9.874, 0.418, 23.677], [7.604, 1.038, 15.865], [2.887, 6.962, 19.442], [2.868, 2.86, 23.725], [2.874, 9.543, 22.194], [8.126, 0.445, 21.72], [4.622, 5.695, 21.712], [9.931, 4.484, 19.941], [1.119, 1.707, 23.297], [2.875, 0.419, 23.662], [6.417, 4.569, 20.144], [8.437, 2.216, 18.952], [9.92, 10.148, 20.011], [6.526, 3.248, 18.605], [6.371, 4.292, 22.2], [8.117, 3.167, 21.905], [1.118, 6.957, 23.297], [8.839, 7.098, 14.443], [6.296, 9.623, 20.011], [8.118, 5.695, 21.716], [1.156, 5.528, 16.131], [1.489, 8.825, 12.794], [1.32, 4.493, 17.952], [1.116, 0.448, 21.716], [4.451, 9.55, 17.932], [6.377, 9.543, 22.194], [6.344, 8.511, 18.02], [3.06, 1.652, 19.658], [8.383, 9.922, 14.968], [8.366, 9.009, 18.536], [7.003, 0.249, 17.525], [8.185, 5.837, 19.7], [4.461, 5.756, 14.689], [4.147, 3.923, 14.781], [9.794, 8.333, 16.477], [7.811, 4.646, 15.544], [4.827, 7.109, 17.902], [10.16, 4.827, 13.66], [5.848, 1.134, 14.749], [4.875, 7.625, 11.67], [10.137, 8.453, 18.242], [3.089, 6.25, 16.127], [7.457, 1.304, 12.36], [4.767, 2.506, 15.593], [1.246, 9.458, 18.177], [2.44, 8.757, 15.541], [3.516, 7.31, 13.586], [9.237, 1.519, 12.199], [5.732, 0.743, 12.841], [1.8, 0.652, 11.832]]}, "structure_after_r2SCAN": {"cell_angstrom": [10.5, 10.5, 29.0], "elements": "O O Si O O O O Si O O O Si O O O Si O Si Si O O O O O O O Si O Si Si O O O Si O O Si O Si O Si O O O O Si O O Si O Si O O O O Si O O Si O O Si Si O O Si Si O Si Si O O O O Hf O O O O O O O O O Hf Hf O Hf Hf O O Hf O Hf O O O Hf O Hf Hf O O O O O O Hf Hf O O O Hf Hf O O Hf O Hf O O Hf O O O Hf O O O O Hf Hf O Hf O O O Hf O O O O Hf Hf O O O O Ti Ti O O Tb O O O Tb Ti O O Ti O O O Ti Ti O", "tags": "10001001100001100100101100100110101011111001100111110011100001001111001122121112221222121112211211212121222122111212121122221221111222112111212111111111111111111111111", "positions_angstrom": [[6.376, 9.054, 9.929], [10.329, 9.98, 5.492], [3.38, 1.358, 6.196], [6.757, 5.049, 8.389], [0.737, 9.357, 10.03], [6.169, 8.656, 5.692], [4.841, 9.188, 7.875], [2.214, 7.993, 13.975], [7.299, 3.897, 13.444], [3.032, 5.545, 5.267], [8.821, 7.913, 5.568], [7.364, 7.682, 6.236], [7.902, 3.769, 6.42], [8.566, 7.56, 10.098], [10.041, 2.11, 13.604], [0.332, 0.782, 6.311], [10.494, 8.426, 7.601], [4.109, 2.124, 9.208], [10.331, 9.633, 8.69], [9.469, 2.91, 8.416], [9.078, 4.925, 10.205], [4.723, 3.605, 9.017], [5.029, 6.124, 10.042], [2.972, 2.34, 10.338], [10.488, 4.592, 6.712], [1.016, 7.548, 5.302], [10.029, 3.718, 9.695], [3.54, 8.05, 5.93], [9.413, 3.357, 6.856], [6.608, 4.78, 12.313], [5.653, 9.487, 12.618], [0.295, 0.471, 7.914], [10.056, 2.593, 10.862], [10.304, 8.426, 5.97], [5.065, 0.84, 9.676], [1.853, 0.997, 5.875], [0.916, 9.802, 11.598], [7.526, 6.119, 11.954], [2.71, 1.931, 11.872], [1.83, 3.09, 12.634], [10.145, 6.327, 13.448], [9.912, 2.078, 5.988], [6.963, 6.157, 5.932], [6.395, 4.019, 10.899], [0.88, 4.505, 9.192], [3.625, 4.202, 6.033], [1.872, 6.428, 7.433], [4.124, 1.642, 12.634], [7.743, 8.595, 9.203], [3.839, 9.04, 10.365], [5.695, 4.76, 9.596], [9.903, 10.252, 12.006], [3.558, 1.579, 7.802], [3.666, 2.724, 5.344], [1.351, 3.522, 15.171], [4.919, 9.698, 9.414], [3.7, 1.852, 16.645], [4.324, 0.111, 5.728], [2.386, 6.914, 5.949], [5.187, 4.408, 6.401], [7.48, 7.823, 7.835], [8.557, 8.261, 15.294], [4.714, 9.126, 6.273], [2.556, 3.998, 7.257], [10.115, 6.683, 11.903], [8.814, 6.286, 10.988], [0.65, 3.282, 13.735], [1.017, 6.779, 14.245], [6.7, 4.818, 6.778], [1.29, 4.928, 7.669], [7.199, 7.862, 16.059], [8.753, 9.849, 9.033], [6.404, 5.423, 23.407], [1.154, 8.177, 21.647], [2.822, 2.913, 18.13], [1.145, 5.449, 21.455], [8.902, 2.395, 16.122], [6.078, 1.419, 19.379], [6.345, 2.783, 16.273], [4.657, 8.179, 21.635], [4.656, 0.204, 21.45], [6.404, 0.173, 23.403], [5.929, 5.672, 15.428], [2.901, 5.424, 23.401], [9.906, 9.297, 21.944], [8.152, 1.46, 23.04], [4.662, 3.969, 18.079], [8.152, 6.709, 23.037], [1.315, 0.211, 19.33], [2.91, 9.496, 19.898], [5.235, 5.506, 12.804], [4.654, 1.462, 23.034], [4.652, 2.927, 21.644], [4.58, 0.037, 19.329], [7.969, 4.476, 17.933], [9.903, 7.862, 23.472], [6.829, 6.726, 19.176], [7.998, 0.126, 19.244], [6.401, 7.864, 23.459], [4.667, 5.617, 19.259], [4.653, 6.714, 23.028], [1.09, 6.823, 17.536], [6.401, 2.614, 23.468], [2.828, 4.254, 19.817], [1.149, 2.924, 21.644], [9.9, 5.42, 23.407], [8.159, 8.174, 21.647], [1.179, 5.653, 19.322], [9.899, 4.044, 21.937], [9.9, 2.612, 23.465], [9.775, 6.752, 19.279], [9.791, 4.948, 16.416], [9.849, 3.24, 17.743], [2.9, 4.045, 21.937], [0.864, 1.858, 18.203], [2.907, 7.863, 23.458], [2.988, 7.846, 17.256], [9.907, 0.171, 23.416], [7.658, 0.902, 15.618], [2.915, 6.727, 19.238], [2.901, 2.613, 23.464], [2.906, 9.296, 21.933], [8.159, 0.198, 21.459], [4.654, 5.449, 21.452], [9.956, 4.255, 19.706], [1.152, 1.46, 23.036], [2.908, 0.172, 23.401], [6.436, 4.328, 19.892], [8.486, 2.007, 18.721], [9.964, 9.908, 19.748], [6.548, 3.015, 18.346], [6.403, 4.045, 21.938], [8.15, 2.92, 21.644], [1.15, 6.711, 23.036], [8.883, 6.969, 14.264], [6.32, 9.4, 19.75], [8.151, 5.448, 21.455], [1.163, 5.377, 15.948], [1.517, 8.746, 12.705], [1.36, 4.306, 17.741], [1.149, 0.202, 21.455], [4.508, 9.371, 17.674], [6.41, 9.296, 21.933], [6.373, 8.302, 17.795], [3.097, 1.442, 19.385], [8.439, 9.78, 14.744], [8.384, 8.794, 18.313], [7.088, 0.078, 17.268], [8.208, 5.606, 19.458], [4.467, 5.629, 14.564], [4.113, 3.811, 14.643], [9.849, 8.197, 16.269], [7.828, 4.534, 15.431], [4.854, 6.92, 17.714], [10.23, 4.706, 13.618], [5.931, 0.995, 14.518], [4.864, 7.582, 11.613], [10.16, 8.263, 18.046], [3.083, 6.117, 15.976], [7.489, 1.234, 12.178], [4.776, 2.333, 15.318], [1.282, 9.267, 17.948], [2.468, 8.654, 15.415], [3.532, 7.208, 13.472], [9.268, 1.441, 12.069], [5.769, 0.67, 12.634], [1.829, 0.595, 11.823]]}, "notes_on_the_results": {"known_limit": "Where our DFT code holds a lanthanide's 4f shell in the core, it uses pslibrary's PAW files with an added f projector. That projector was set by agreement with VASP, so a repeat in VASP isn't wholly independent. "}, "run_times": ["melt and quench of 2 cells with the learned potential PET-MAD, 64 runs (167 atoms): 2,082 to 5,155 s each on 4 vCPUs (AMD EPYC, Intel Xeon).", "r²SCAN relaxation in our DFT code, 128 runs (167 atoms): 120 to 1,335 s each on 16 vCPUs (AMD EPYC, Intel Xeon).", "HSE06 single point in our DFT code, 4 runs (167 atoms): 457 to 1,070 s each on 16 vCPUs (AMD EPYC, Intel Xeon)."]}